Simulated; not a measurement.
{"formula": "CaB5O7F3", "space_group": "Cmc2_1", "property": "Seebeck coefficient against doping and temperature", "of": {"carriers": "holes"}, "method": {"name": "Boltzmann equation at a constant relaxation time, on HSE06's bands with spin–orbit coupling, as our own script fitted them to its levels and r²SCAN's", "program": "The DFT code and BoltzTraP2 26.3.1", "known_error": "In our only tests with gaps over 1 eV in r²SCAN, on three oxides and TiCoSb, whose gaps reach 2.2 eV, it fell short of all 14 measured coefficients, typically by a third."}, "notes": ["BoltzTraP2 interpolated the bands from 107 k-points that symmetry leaves distinct, and misses further points near the edges by about 1 meV.", "Each mass is that of one parabolic band with as many holes and the same conductivity or Seebeck coefficient.", "The values without an axis are for grains of all orientations side by side.", "While one sign of carrier conducts, the coefficient depends on how the relaxation time changes with energy, and not on its length. The second set of values has scattering in proportion to the density of states, which in doped crystals missed measurements by more, nearly always falling short, and sometimes had the wrong sign.", "Doping only moves the Fermi level in the static crystal's bands, which is crude at 10²¹ per cm³. Phonon drag and polarons are left out, and whether the crystal can be so doped or so heated isn't calculated.", "The remaining notes are on the crystal's structure and ground state.", "The gap in r²SCAN is typically 20 to 30% too narrow, by our tests."], "caution": "Some of these results are doubtful; see the notes after them.", "values": {"net_doping_per_cm3": [1e+18, 1e+19, 1e+20, 1e+21], "seebeck_coefficient_microvolt_per_K": {"300 K": [671, 473, 280, 119], "600 K": [764, 566, 368, 179], "900 K": [800, 601, 403, 206]}, "seebeck_coefficient_with_scattering_by_density_of_states_microvolt_per_K": {"300 K": [598, 401, 209, 58], "600 K": [700, 502, 305, 126], "900 K": [753, 555, 357, 166]}, "seebeck_coefficient_by_axis_microvolt_per_K": {"a": {"300 K": [651, 453, 258, 80], "600 K": [725, 527, 329, 137], "900 K": [775, 576, 378, 186]}, "b": {"300 K": [634, 436, 241, 63], "600 K": [712, 514, 316, 127], "900 K": [764, 566, 368, 177]}, "c": {"300 K": [682, 484, 291, 132], "600 K": [776, 578, 380, 189], "900 K": [806, 608, 409, 210]}}, "conductivity_over_relaxation_time_1e18_per_ohm_m_s": {"300 K": [0.0085, 0.085, 0.83, 7.2], "600 K": [0.0066, 0.066, 0.65, 5.9], "900 K": [0.005, 0.05, 0.5, 4.6]}, "conductivity_over_relaxation_time_by_axis_1e18_per_ohm_m_s": {"a": {"300 K": [0.0048, 0.048, 0.46, 3.3], "600 K": [0.0029, 0.029, 0.28, 2.2], "900 K": [0.0019, 0.019, 0.18, 1.6]}, "b": {"300 K": [0.0028, 0.028, 0.26, 1.6], "600 K": [0.0015, 0.015, 0.14, 1.0], "900 K": [0.00091, 0.0091, 0.089, 0.74]}, "c": {"300 K": [0.018, 0.18, 1.8, 17], "600 K": [0.015, 0.15, 1.5, 14], "900 K": [0.012, 0.12, 1.2, 11]}}, "fermi_level_below_the_valence_band_top_eV": {"300 K": [-0.14, -0.08, -0.01, 0.07], "600 K": [-0.34, -0.22, -0.1, 0.04], "900 K": [-0.56, -0.39, -0.21, -0.01]}, "conductivity_mass_in_electron_masses": {"300 K": [3.3, 3.3, 3.4, 3.9], "600 K": [4.3, 4.3, 4.3, 4.8], "900 K": [5.6, 5.6, 5.7, 6.1]}, "seebeck_mass_in_electron_masses": {"300 K": [4.0, 4.0, 4.0, 4.5], "600 K": [4.1, 4.1, 4.1, 4.0], "900 K": [3.6, 3.6, 3.6, 3.4]}, "highest_power_factor_over_relaxation_time_1e10_W_per_m_K2_s": {"300 K": 10, "600 K": 19, "900 K": 19}, "doping_at_that_power_factor_per_cm3": {"300 K": 8e+20, "600 K": 1e+21, "900 K": 1e+21}, "seebeck_coefficient_at_that_power_factor_microvolt_per_K": {"300 K": 130, "600 K": 179, "900 K": 206}, "gap_of_these_bands_eV": 8.78}, "structure": {"cell": {"a": 9.895, "b": 8.38, "c": 7.947}, "sites": [["Ca", "4a", 0, 0.2393, 0], ["B", "4a", 0, 0.1726, 0.3772], ["B", "8b", 0.1338, 0.3618, 0.5769], ["B", "8b", 0.2362, 0.2328, 0.3245], ["O", "4a", 0, 0.3119, 0.4978], ["O", "8b", 0.1158, 0.1748, 0.2691], ["O", "8b", 0.1441, 0.2936, 0.7436], ["O", "8b", 0.2449, 0.3172, 0.4703], ["F", "4a", 0, 0.0317, 0.4782], ["F", "8b", 0.1304, 0.4685, 0.0884]], "relaxed_in": "r²SCAN", "starting_structure": "a calculated one from the Open Quantum Materials Database"}, "ground_state": {"method": "r²SCAN", "program": "dft", "energy_above_hull_meV_per_atom": 0, "magnetic_order": "none"}, "notes_on_the_results": {"notes": ["The bands are r²SCAN's, corrected by a fit to HSE06's own levels at 38 k-points. Near the edges the fit misses a point that is left out of it by about 6 meV, on average.", "The bands have a gap of 8.78 eV, against a gap of 7.56 eV in r²SCAN with spin–orbit coupling.", "Within 0.3 eV of their top, the valence bands have maxima at Γ (one valley), at the zone-boundary point k = (0.5, 0.5, 0) (one valley, in one spin–orbit branch, 0.13 eV lower) and at the zone-boundary point k = (0, 0, 0.5) (one valley, in one spin–orbit branch, 0.30 eV lower). Here k is in the reciprocal axes of the conventional cell. Valleys with a barrier of under 15 meV between them count as one. Where the coupling parts the spins, a valley that is named for a point may lie beside it.", "The highest power factor is sought among the dopings of 10¹⁷ to 10²¹ per cm³ that give the coefficient the carriers' own sign, and leave the Fermi level within 0.5 eV of the gap. At 600 and 900 K it is still rising at one of those limits."]}, "run_times": {"this_property": ["r²SCAN+SOC single point with band energies, 6 runs (32 atoms, 32 k-points): from 30 s (bands at 8 k-points) to 1.8 min (bands at 44 k-points) on 16 vCPUs (Intel Xeon), summing to 6.3 min.", "Gaussian-process model of a hybrid's correction to the bands, 3 runs: 2 to 3 s each on 4 vCPUs (AMD EPYC), summing to 7 s.", "HSE06+SOC single point with band energies, 5 runs (32 atoms, 3×3×3 k-mesh, bands at 6 k-points, light settings): 2.8 to 3.6 min each on 32 vCPUs (Intel Xeon), summing to 17 min.", "BoltzTraP2, band interpolation and Boltzmann transport (32 atoms, 32 bands, 107 irreducible k-points): 6 s on 4 vCPUs (AMD EPYC).", "BoltzTraP2, band interpolation and search for valleys (32 atoms, 32 bands, 107 irreducible k-points): 3 s on 4 vCPUs (AMD EPYC).", "Together these used 11 vCPU-hours."]}}